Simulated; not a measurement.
{"formula": "K3Si(NO3)F6", "space_group": "P6_3/mmc", "property": "dielectric response", "method": {"name": "r²SCAN perturbation theory, at 0 K", "program": "dft", "known_error": "In our tests against measurements, in r²SCAN, electronic permittivities of main-group and closed-shell compounds were typically 4% too high (65 crystals), and static ones under 20 were 4% off (85, mostly measured at room temperature)."}, "notes": ["The indices and the reflectance, at normal incidence, hold well below the gap and above the vibrations, and the polarisability is by Clausius and Mossotti's relation. A single permittivity is a mean over directions, and the single index and the reflectance follow from the mean electronic permittivity. The principal indices are listed lowest first, and the birefringence is their spread.", "Tensors have x along a and y in the plane of a and b, and a Born tensor is that of the atom at its site's listed position, with a row for each direction of the field. An element's sites are numbered in the structure's order.", "The listed frequencies are harmonic, at Γ and transverse, with each degenerate set given once. Stability away from Γ wasn't calculated.", "The remaining notes are on the crystal's structure and ground state.", "The gap in r²SCAN is typically 20 to 30% too narrow, by our tests."], "structure": {"cell": {"a": 5.588, "c": 14.282}, "sites": [["K", "2b", 0, 0, 0.25], ["K", "4f", "1/3", "2/3", 0.5902], ["Si", "2a", 0, 0, 0], ["N", "2c", "1/3", "2/3", 0.25], ["O", "6h", 0.4629, 0.9258, 0.25], ["F", "12k", 0.1431, 0.2862, 0.0684]], "relaxed_in": "r²SCAN", "starting_structure": "a calculated one from the Materials Project"}, "values": {"static_permittivity": 5.8, "electronic_permittivity": 2.04, "ionic_permittivity": 3.76, "refractive_index": 1.43, "principal_refractive_indices": [1.375, 1.453, 1.453], "birefringence": 0.078, "reflectance_below_the_gap": 0.031, "electronic_polarisability_Å3_per_formula_unit": 11.9, "static_permittivity_tensor": [[5.15, 0, 0], [0, 5.15, 0], [0, 0, 7.1]], "electronic_permittivity_tensor": [[2.11, 0, 0], [0, 2.11, 0], [0, 0, 1.89]], "born_charges_e": [{"site": "K1", "mean": 1.17, "tensor": [[1.15, 0, 0], [0, 1.15, 0], [0, 0, 1.2]]}, {"site": "K2", "mean": 1.22, "tensor": [[1.28, 0, 0], [0, 1.28, 0], [0, 0, 1.1]]}, {"site": "Si", "mean": 3.34, "tensor": [[3.38, 0, 0], [0, 3.38, 0], [0, 0, 3.28]]}, {"site": "N", "mean": 1.87, "tensor": [[2.71, 0, 0], [0, 2.71, 0], [0, 0, 0.2]]}, {"site": "O", "mean": -1.04, "tensor": [[-0.78, 0, 0], [0, -1.95, 0], [0, 0, -0.4]]}, {"site": "F", "mean": -0.95, "tensor": [[-0.81, 0, 0], [0, -1.09, -0.23], [0, -0.2, -0.94]]}], "infrared_active_frequencies_cm-1": [66, 88, 109, 138, 139, 177, 264, 476, 476, 722, 730, 756, 830, 1390], "permittivity_that_each_adds": [0.02, 1.26, 0.35, 1.38, 0.02, 0.29, 0.0, 0.06, 0.02, 0.03, 0.16, 0.09, 0.0, 0.08], "other_optical_frequencies_cm-1": [36, 45, 52, 53, 73, 87, 89, 96, 107, 115, 127, 129, 138, 146, 154, 169, 171, 177, 180, 181, 264, 270, 270, 402, 402, 403, 403, 476, 485, 487, 488, 652, 652, 723, 730, 809, 831, 1078, 1078, 1389], "highest_polar_longitudinal_frequency_cm-1": 1429}, "ground_state": {"method": "r²SCAN", "program": "dft", "energy_above_hull_meV_per_atom": 0, "magnetic_order": "none"}, "notes_on_the_results": {"notes": ["Of the 3.76 that the ions add to the mean permittivity, 1.38 comes from the vibration at 138 cm⁻¹ (kinetic energy 68% K and 26% F), 1.26 from that at 88 cm⁻¹ (68% K, 14% O and 11% F) and 0.35 from that at 109 cm⁻¹ (92% K). The polar vibrations' mean frequency, weighted by what each adds and taken over inverse squares, is 116 cm⁻¹.", "The lowest optical vibration's kinetic energy is 54% F, 31% K and 14% Si, and the highest one's 72% N and 28% O.", "The structure's symmetry forbids piezoelectricity."]}, "run_times": {"this_property": ["r²SCAN DFPT Γ-point phonons, permittivity and Born charges with their ground state (28 atoms, 32 k-points, further k-points of its own for the field's response): 52 s on 16 vCPUs (AMD EPYC)."]}}